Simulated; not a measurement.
{"property": "how strain changes a hop's barrier", "host": "zinc-blende CdTe", "formula": "CdTe", "defect": "Si on a site of Cd paired with a vacancy of Cd", "symbol": "Si_Cd–v_Cd", "method": "Plane-wave PAW DFT, in a supercell of 256 sites with one k-point away from Γ, Gaussian smearing of 0.01 eV and no symmetry, at 0 K and without vibrations, dispersion or spin–orbit coupling. The starts are the lowest form and the highest saddle of the lowest path for long-range travel that a search with elastic bands had found in r²SCAN, without strain and with an older build. That path keeps the vacancy within 6.5 Å of the guest. r²SCAN relaxed the atoms to 0.005 eV/Å without strain, and to 0.01 at each strain of the series. The saddle, to twice those forces, came from a minimum-mode search that tested its curvature and order once but not its ends, and was mostly followed by relaxations across that mode and our own Newton steps along it. HSE06 and PBEsol each moved the atoms again, without strain. Each method has its own lattice and elastic constants, and its cutoff's middle is 450 eV in r²SCAN, 390 eV in HSE06 and 390 eV in PBEsol. Each relaxed cell was searched for lower electronic states. A strained one starts from the unstrained structure and magnetic order, so another form may come lower under strain. Dipoles come from the stress less the perfect supercell's, averaged over the defect's own symmetry.", "known_error": "This kind missed its check against measurements. The main methods missed five measured migration volumes, all small, by 93% of their mean size on average. Only one was in a host with a gap, germanium, where r²SCAN has the right sign but over twice the size. No saddle's anisotropy was checked. A migration volume can depend on the supercell's size, mostly in oxides and Ge. In r²SCAN a larger supercell changed 13 of 77 migration volumes by over 10% and 0.5 Å³, with a median of 19% among those. Ten of them were among the 32 in oxides, and two among the five in Ge.", "definitions": "Strain and stress are positive in tension. The conventional cell's a lies along x and its b in the plane of x and y, and tensors are listed as xx, yy, zz, yz, xz and xy. The elastic dipole is minus the formation energy's slope in the strain, with the atoms' chemical potentials fixed. The relaxation volume is that energy's slope in the pressure, where 1 Å³ is 6.24 meV/GPa. It's the crystal's change of volume at a fixed number of sites. An atom's listed neighbours are only its nearest, and may leave out bonds that are over about a tenth longer. So these volumes and the series leave out the new site that a vacancy's atom may take elsewhere, which its formation volume and enthalpy would include. The barrier is the saddle's energy over the lowest form's, which needn't lie beside it, and leaves out the defect's formation. The migration dipole is the saddle's less the mean over the lowest form's orientations, and a positive migration volume means that pressure raises the barrier. Under biaxial strain the crystal is a film on the named plane with a free face, and under uniaxial stress a bar along the named direction with free sides, both by linear elasticity. Slopes are for the printed orientation under each equivalent plane or direction. The series takes at each sign the one that lowers the energy most, as if the defect could turn, and does so for the form and the saddle separately, so it gives the easiest copy of this hop, which needn't be enough for long-range travel. The barrier's slopes hold only while a strain splits the lowest form's orientations by less than kT.", "notes": ["Another saddle on the path lay within 0.15 eV of this one, and could become the highest under strain.", "This charge needn't be the stable one at a given Fermi level."], "host_crystal": {"space_group": "F-43m", "a_b_c_Å": {"r²SCAN": [6.557, 6.557, 6.557], "HSE06": [6.564, 6.564, 6.564], "PBEsol": [6.489, 6.489, 6.489]}, "volume_per_atom_Å3": {"r²SCAN": 35.25, "HSE06": 35.35, "PBEsol": 34.16}, "bulk_modulus_GPa": {"r²SCAN": 40, "HSE06": 40, "PBEsol": 41}, "elastic_constants_in_r²SCAN_GPa": {"C11": 52, "C12": 35, "C44": 20}, "band_gap_eV": {"r²SCAN": 1.17, "HSE06": 1.5, "PBEsol": 0.65}, "gap_under_pressure_meV_per_GPa": {"r²SCAN": 79.7, "HSE06": 86.0, "PBEsol": 70.5}}, "lowest_form": {"charge": 0, "net_spin_μB": 0, "structure_in_r²SCAN": {"point_group_within_0.04_Å": "m", "in_words": "One Si has 4 Te at 2.52 to 2.59 Å, and lies on a site of Cd, which in the perfect crystal has 4 neighbours at a mean 2.84 Å. A site of Cd, which in the perfect crystal has 4 neighbours at a mean 2.84 Å, is empty, with 3 Te at 2.51 to 2.53 Å and 1 Te at 2.81 Å from its middle. The host's other largest moves are Te by 0.34 Å, Te by 0.33 Å, Te by 0.33 Å and Te by 0.31 Å.", "nearest_atoms_Å": ["Si -1.64 -1.64 -0.03", "Te 3.13 0.21 1.45", "Te 0.21 3.13 1.45", "Te -0.11 -0.11 -1.31", "Te 3.10 3.10 -1.44", "Te -0.15 -3.10 1.51", "Te -3.10 -0.15 1.51", "Te -3.16 -3.16 -1.48"]}, "Bader_charges_and_volumes_in_r²SCAN": "Si +0.83 e and 18.1 Å³; the perfect host's Cd +0.62 e and 24.9 Å³; the perfect host's Te -0.62 e and 45.6 Å³", "elastic_dipole_eV": {"r²SCAN": [-9.2, -9.2, -10.1, 0.1, 0.1, 0.9], "HSE06": [-8.5, -8.5, -9.5, 0.1, 0.1, 1.1], "PBEsol": [-10.8, -10.8, -11.6, 0.0, 0.0, 0.8]}, "relaxation_volume_Å3": {"r²SCAN": -37.8, "HSE06": -35.7, "PBEsol": -42.9}}, "saddle": {"charge": 0, "net_spin_μB": 0, "structure_in_r²SCAN": {"point_group_within_0.04_Å": "1", "in_words": "One Si lies between the sites, with 3 Te at 2.42 to 2.52 Å. A site of Cd, which in the perfect crystal has 4 neighbours at a mean 2.84 Å, is empty, with 3 Te at 2.47 to 2.59 Å and 1 Te at 2.75 Å from its middle. A site of Cd, which in the perfect crystal has 4 neighbours at a mean 2.84 Å, is empty, with 1 Te at 2.34 Å, 2 Te at 2.51 to 2.60 Å and 1 Te at 3.41 Å from its middle. The host's other largest moves are Te by 0.84 Å, Cd by 0.63 Å, Te by 0.59 Å and Te by 0.45 Å.", "nearest_atoms_Å": ["Si -0.69 0.26 0.25", "Te 0.23 2.40 1.14", "Te -0.10 -0.45 -1.99", "Te 0.24 -3.00 1.38", "Te 3.44 2.93 -1.59", "Te -2.88 -0.14 1.42", "Te -2.84 -3.27 -1.57", "Te 3.50 0.01 1.36", "Cd 2.40 5.09 3.51"]}, "Bader_charges_and_volumes_in_r²SCAN": "Si +0.84 e and 19.5 Å³", "elastic_dipole_eV": {"r²SCAN": [-2.7, -6.7, -2.9, 0.1, 1.9, 0.9], "HSE06": [-1.3, -6.1, -1.9, 0.3, 2.2, 1.7], "PBEsol": [-4.6, -6.7, -4.9, -0.3, 1.3, 0.7]}, "relaxation_volume_Å3": {"r²SCAN": -16.4, "HSE06": -12.6, "PBEsol": -20.8}}, "hop": {"largest_moves_between_its_ends": "Si by (-0.5, 1.5, -0.6) Å", "barrier_eV": {"r²SCAN": 1.97, "HSE06": 2.01, "PBEsol": 1.94}, "migration_dipole_eV": {"r²SCAN": [6.8, 2.8, 6.6, 0.1, 1.9, 0.9], "HSE06": [7.5, 2.7, 6.9, 0.3, 2.2, 1.7], "PBEsol": [6.5, 4.4, 6.2, -0.3, 1.3, 0.7]}, "migration_volume_Å3": {"r²SCAN": 21.4, "HSE06": 23.2, "PBEsol": 22.1}, "slopes_of_the_barrier": {"meV_per_%_of_biaxial_strain": {"(0 0 1)": {"r²SCAN": -7, "HSE06": -12, "PBEsol": -25}, "(0 1 0)": {"r²SCAN": -96, "HSE06": -109, "PBEsol": -67}, "(1 0 0)": {"r²SCAN": -3, "HSE06": 1, "PBEsol": -18}}, "meV_per_%_of_strain_under_uniaxial_stress": {"[1 1 0]": {"r²SCAN": -12, "HSE06": -23, "PBEsol": -19}, "[1 -1 0]": {"r²SCAN": 5, "HSE06": 11, "PBEsol": -6}, "[1 0 -1]": {"r²SCAN": -30, "HSE06": -32, "PBEsol": -20}, "[0 1 1]": {"r²SCAN": -2, "HSE06": -3, "PBEsol": -6}, "[0 1 -1]": {"r²SCAN": 0, "HSE06": 3, "PBEsol": -12}, "[1 0 1]": {"r²SCAN": -67, "HSE06": -76, "PBEsol": -47}}}, "classical_rates_with_an_assumed_prefactor_of_1e13_per_s": {"at_400_°C": {"log10_of_hops_per_s": {"r²SCAN": -1.7, "HSE06": -2.1, "PBEsol": -1.6}, "factor_at_1_GPa_of_pressure": {"r²SCAN": 0.1, "HSE06": 0.083, "PBEsol": 0.093}, "range_of_the_methods_in_decades": 0.5}}}, "agreement_of_the_methods": "Each of the defect's volumes and slopes has 3 methods. Of the 11 that aren't close to zero, they differ on the sign of 3 (the biaxial slope for the barrier on (1 0 0), the uniaxial slope for the barrier on [1 -1 0] and the uniaxial slope for the barrier on [0 1 -1]), and their range is a median 40% of the largest size.", "series_in_r²SCAN": {"hydrostatic_pressure": {"volume_change_%": [-1.5, 0.0, 1.5], "pressure_GPa": [0.63, 0.0, -0.58], "lowest_form": {"change_in_formation_energy_meV": [-155, 0, 131], "mean_distance_from_Si_to_its_4_nearest_Te_Å": [2.563, 2.57, 2.577], "mean_distance_from_an_empty_site_of_Cd_to_its_neighbours_Å": [2.543, 2.592, 2.644]}, "saddle": {"change_in_formation_energy_meV": [-76, 0, 49], "mean_distance_from_Si_to_its_3_nearest_Te_Å": [2.471, 2.477, 2.485], "mean_distance_from_an_empty_site_of_Cd_to_its_neighbours_Å": [2.619, 2.657, 2.693]}, "barrier_eV": [2.047, 1.968, 1.886]}, "biaxial_strain_on_(0 0 1)_unless_another_is_named": {"strain_%": [-2.0, -1.0, 0.0, 1.0, 2.0], "stress_GPa": [-0.84, -0.41, 0.0, 0.38, 0.74], "volume_change_per_unit_strain": 0.65, "lowest_form": {"plane": ["(0 1 0)", "(0 1 0)", null, "(0 0 1)", "(0 0 1)"], "change_in_formation_energy_meV": [-153, -73, 0, 44, 78], "mean_distance_from_Si_to_its_4_nearest_Te_Å": [2.564, 2.567, 2.57, 2.573, 2.574], "mean_distance_from_an_empty_site_of_Cd_to_its_neighbours_Å": [2.559, 2.575, 2.592, 2.62, 2.652]}, "saddle": {"plane": ["(1 0 0)", "(1 0 0)", null, "(0 1 0)", "(0 1 0)"], "change_in_formation_energy_meV": [-138, -64, 0, -41, -96], "mean_distance_from_Si_to_its_3_nearest_Te_Å": [2.459, 2.467, 2.477, 2.47, 2.462], "mean_distance_from_an_empty_site_of_Cd_to_its_neighbours_Å": [2.633, 2.644, 2.657, 2.669, 2.683]}, "barrier_eV": [1.983, 1.977, 1.968, 1.883, 1.794]}, "uniaxial_stress_along_[1 1 0]_unless_another_is_named": {"strain_%": [-1.0, 0.0, 1.0], "stress_GPa": [-0.4, 0.0, 0.39], "volume_change_per_unit_strain": 0.33, "lowest_form": {"direction": ["[1 0 -1]", null, "[1 1 0]"], "change_in_formation_energy_meV": [-36, 0, 13], "mean_distance_from_Si_to_its_4_nearest_Te_Å": [2.569, 2.57, 2.571], "mean_distance_from_an_empty_site_of_Cd_to_its_neighbours_Å": [2.583, 2.592, 2.609]}, "saddle": {"direction": ["[1 -1 0]", null, "[1 0 1]"], "change_in_formation_energy_meV": [-36, 0, -40], "mean_distance_from_Si_to_its_3_nearest_Te_Å": [2.471, 2.477, 2.472], "mean_distance_from_an_empty_site_of_Cd_to_its_neighbours_Å": [2.651, 2.657, 2.67]}, "barrier_eV": [1.968, 1.968, 1.915]}}, "run_times": ["r²SCAN relaxation and search for lower states of the perfect supercell, in the DFT code (256 atoms): 874 s on 32 vCPUs (Intel Xeon).", "r²SCAN relaxation and search for lower states, in the DFT code (255 atoms): 871 s on 32 vCPUs (AMD EPYC 9755).", "r²SCAN relaxations and searches for lower states under strain of the perfect supercell, in the DFT code, 8 runs (256 atoms): 649 to 2,309 s each on 32 vCPUs (AMD EPYC, AMD EPYC 9755, Intel Xeon 6975P-C).", "r²SCAN relaxations and searches for lower states under strain, in the DFT code (255 atoms): 9,156 s on 32 vCPUs (Intel Xeon 6975P-C).", "r²SCAN saddle search and search for lower states, in the DFT code (255 atoms): 4,142 s on 32 vCPUs (AMD EPYC 9755).", "r²SCAN saddle searches and searches for lower states under strain, in the DFT code (255 atoms): 7,098 s on 32 vCPUs (Intel Xeon 6975P-C).", "HSE06 relaxation and search for lower states of the perfect supercell, in the DFT code (256 atoms): 171 s on one H100.", "HSE06 relaxation and search for lower states, in the DFT code (255 atoms): 180 s on one H100.", "HSE06 saddle search and search for lower states, in the DFT code (255 atoms): 222 s on one H100.", "PBEsol relaxation and search for lower states of the perfect supercell, in the DFT code (256 atoms): 576 s on 32 vCPUs (AMD EPYC 9755).", "PBEsol relaxation and search for lower states, in the DFT code (255 atoms): 734 s on 32 vCPUs (AMD EPYC 9755).", "PBEsol saddle search and search for lower states, in the DFT code (255 atoms): 2,240 s on 32 vCPUs (Intel Xeon Platinum 8488C)."]}